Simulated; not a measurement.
{"formula": "C2H6FeO6", "space_group": "P2_1/c", "property": "orbital make-up of the electronic states", "method": {"name": "r²SCAN+U+rVV10 (U = 2.5 eV on Fe), with Löwdin's projections of the states", "program": "our DFT code", "known_error": "In our tests on eleven compounds of Cr to Ni, VASP's U, which acts on other orbitals than our DFT code's, gave the d states 1 to 9 points more of the valence edge, in one made the lowest empty state another band's, and moved the d states' centre up by up to 0.4 eV and the anion's p down by up to 0.6 in the five where those were compared, while another choice of orbitals often changes a share by 10 to 60% of itself."}, "notes": ["Our DFT code projects the states on free atoms' orbitals, made orthogonal by Löwdin's method, and our own script averages over energy, so counts and shares are approximate.", "A shell's centre is the mean energy of the middle 80% of its filled states, over all its element's atoms, and its marks are the means around their 10% and 90% points. Its count includes its share of the bonds, so a formally empty shell has one too.", "Energies are from the valence-band top, and states are counted down to −12 eV. A shell may have gaps between its marks, so its centre is a mean and needn't be a level. Weight in a distant band can pull a mark far out, and the centre too.", "The U lowers the filled states of the shell that it acts on and raises the empty ones, so these figures depend on its size.", "The shares of the highest filled and the lowest empty state are means over any states that are degenerate with them. Those within 0.3 eV can differ, since a flatter band nearby can outweigh that state.", "The rest of the states lies in shells that aren't named, such as most elements' outer s, or in no orbital, as between the atoms. Most metals' empty p shells aren't projected on, so their neighbours' counts and shares take in part of that weight.", "The remaining notes are on the crystal's structure and ground state.", "In our tests on oxides, the gap in r²SCAN with a U missed measured ones by 0.5 eV on average, and was about as often too wide as too narrow.", "r²SCAN+U+rVV10 can choose the wrong magnetic order, or give one to a crystal that really has none."], "caution": "Some of these results are doubtful; see the notes after them.", "structure": {"cell": {"a": 8.694, "b": 6.988, "c": 9.36, "beta": 97.47}, "sites": [["Fe", "2a", 0, 0, 0], ["Fe", "2d", 0.5, 0, 0.5], ["H", "4e", 0.0396, 0.1486, 0.2765], ["H", "4e", 0.1658, 0.0423, 0.6221], ["H", "4e", 0.2057, 0.0972, 0.2328], ["H", "4e", 0.2623, 0.6224, 0.4491], ["H", "4e", 0.293, 0.0977, 0.9786], ["H", "4e", 0.4101, 0.7458, 0.7449], ["C", "4e", 0.1678, 0.6002, 0.0724], ["C", "4e", 0.4748, 0.2003, 0.2113], ["O", "4e", 0.0576, 0.7123, 0.0875], ["O", "4e", 0.0965, 0.1172, 0.1947], ["O", "4e", 0.2232, 0.007, 0.9229], ["O", "4e", 0.2805, 0.6411, 0.0053], ["O", "4e", 0.4056, 0.0906, 0.2875], ["O", "4e", 0.4189, 0.2469, 0.5861]], "relaxed_in": "r²SCAN+U+rVV10 (U = 2.5 eV on Fe)", "starting_structure": "a calculated one from the Materials Project"}, "values": {"filled_shells": {"Fe 3d": {"electrons_per_atom": 6.2, "centre_eV": -3.14, "lower_mark_eV": -6.1, "upper_mark_eV": -0.3}, "H 1s": {"electrons_per_atom": 0.5, "centre_eV": -8.02, "lower_mark_eV": -11.0, "upper_mark_eV": -2.8}, "C 2p": {"electrons_per_atom": 2.0, "centre_eV": -7.76, "lower_mark_eV": -10.7, "upper_mark_eV": -5.5}, "O 2p": {"electrons_per_atom": 4.9, "centre_eV": -5.29, "lower_mark_eV": -9.3, "upper_mark_eV": -2.6}}, "shares_within_0.3_eV_of_the_valence_band_top_percent": {"Fe 3d": 94, "O 2p": 4, "C 2p": 1, "the rest": 1}, "shares_within_0.3_eV_of_the_conduction_band_bottom_percent": {"Fe 3d": 41, "C 2p": 34, "O 2p": 19, "H 1s": 1, "the rest": 5}, "shares_of_the_highest_filled_state_percent": {"Fe 3d": 96, "O 2p": 3, "the rest": 1}, "shares_of_the_lowest_empty_state_percent": {"Fe 3d": 37, "C 2p": 36, "O 2p": 20, "H 1s": 1, "the rest": 6}}, "ground_state": {"method": "r²SCAN+U+rVV10", "program": "our DFT code", "energy_above_hull_meV_per_atom": 84, "magnetic_order": "antiferromagnetic"}, "notes_on_the_results": {"notes": ["What a shell has below the lowest energy that is counted, as in the 2s bands of N, O and F, is left out, so its count can be short. That limit may run through a band here, so the marks and centres of H 1s and C 2p may depend on it.", "The remaining notes are on the crystal's structure and ground state.", "The electrons with a U may settle in several states, and this is the lowest that a search found in this cell."]}, "run_times": {"this_property": ["Our DFT code, r²SCAN+U+rVV10 single point with density of states (60 atoms, 36 k-points, 336-point k-mesh for the density of states, spin-polarised): 4.3 min on 16 vCPUs (AMD EPYC)."]}}